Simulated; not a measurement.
{"conductor": "W (bcc)", "grain_boundary": "asymmetric 35.4° boundary (1 -4 1)/(-11 -4 5) (Σ27)", "guest": "C", "series": ["One C atom in each repeat of the asymmetric 35.4° boundary (1 -4 1)/(-11 -4 5) (Σ27) of W (bcc)"], "method_of_the_energies": "Plane-wave PAW DFT in our DFT code, at 0 K, without vibrations or spin–orbit coupling. The periodic cell has 244 atoms, and two boundaries about 15 Å apart, which an inversion makes alike. r²SCAN relaxed its atoms (to 0.015 eV/Å, on a coarser mesh, and without the program's test for saddles) and its third vector. The energies are single points on a mesh of 16 k-points in the whole zone, in a single layer along the normal, with a Gaussian smearing of 0.15 eV extrapolated to none, and with the search for lower electronic states on. Those in PBEsol and RPBE are on r²SCAN's structures, scaled evenly to each method's own bulk volume. The plane waves fade out smoothly around 540 eV in r²SCAN, 510 eV in PBEsol and 510 eV in RPBE. The segregation energy is the cost of moving the guest to the boundary from the perfect crystal, so a negative one favours the boundary. In the perfect crystal the guest has the lowest of 2 forms that r²SCAN relaxed, in holes that a learned potential proposed or in an atom's place. That cell is fixed, and has 144 sites and 64 k-points. Any of the host's atoms that are gained or lost count at the bulk's energy. The clean boundary has the same cutoffs and k-points.", "method_of_the_resistance": "Landauer transmission at zero bias between two semi-infinite perfect crystals, from plane-wave PAW DFT in our DFT code, in r²SCAN, PBEsol and LAK (the meta-GGA of Lebeda, Aschebrock and Kümmel), all on one structure. The junction's potential comes from a slab of 365 atoms, with about 15 Å or more of each crystal, k-points that span 38 Å or more, a Gaussian smearing of 0.1 eV and no search for lower electronic states. Each crystal's potential comes from a bulk run of its own. The plane waves fade out smoothly around 540 eV in r²SCAN, 510 eV in PBEsol and 570 eV in LAK. The conductance per area, G, is averaged over the electrons' energies at 300 K, with the atoms at rest, and is summed over 42 inequivalent k-points in r²SCAN, on a fixed mesh of 10×8. With G₁ and G₂ the perfect crystals' ballistic conductances, the specific resistance is 1/G − (1/G₁ + 1/G₂)/2, a formula that takes the arriving electrons' directions to be randomised. 1 fΩ m² is 10⁻¹⁵ Ω m². The junction is one boundary of the periodic cell, cut midway to the next on each side, and not relaxed again. The program's second, refined self-consistent run was left out.", "structure_found_by": "The clean boundary is the lowest that r²SCAN relaxed after a search on learned potentials. The learned potential PET-MAD relaxed one C atom in each of 226 of the boundary's holes, which gave 77 unlike sites that lie within 4 Å of its plane and beside a disturbed atom. This series takes that potential's three lowest, and others spread evenly over its ranks. This one was number 70 from the lowest, and r²SCAN relaxed it, with no annealing. The guests repeat with the cell.", "tests": "For three lone O and C atoms at such boundaries in Ru and Cu, finer meshes at the boundary changed the segregation energy by at most 0.025 eV (2.5%). A finer sum over k-points, with 15 Å of each crystal in place of 11, changed the added resistance by at most 3% of itself. Thicker grains weren't tested with a guest. Without one, grains about 1.7 times as thick changed the resistance by 7% in MoSi2, by 4% in Cu and by under 2% in seven other conductors. On 15 ordered grain boundaries in 11 conductors, 25 Å of each crystal in the slab changed the resistance by at most 0.5%. As a second code, SIESTA with TBtrans repeated 21 of our smaller general boundaries and faults in PBEsol, on the same structures and by the same formula. Of those, 9 had guests, and all were drawn at random. Our DFT code's whole resistance differed from SIESTA's by a median 0.9%, and by at most 19%.", "lab_check": "We found no usable measurement of what a known amount of an impurity adds to a boundary's resistance. On elemental metals' clean boundaries this method missed its lab check, as in earlier studies, since real polycrystals resisted up to several times as much. These energies haven't been compared with measurements.", "geometry": {"chosen": "At random, from the boundaries with unlike planes on the two sides that fit a small periodic cell, are turned by over 15° and lie over 10° from a symmetric one, leaving out those near Σ3 to Σ11. It stands for a general boundary, but isn't a draw from a real film's.", "lower grain": {"plane": "(1 -4 1)", "along_x": "[-1 -1 -3]"}, "upper grain": {"plane": "(-11 -4 5)", "along_x": "[-1 -1 -3]"}, "disorientation_deg": 35.4, "that_smallest_equivalent_rotation's_axis_from_the_boundary's_normal_deg": 18, "sigma": 27, "largest_strain_of_either_grain_in_the_plane_percent": 0.0, "r²SCAN_lattice_constants_A": [3.169, 3.169, 3.169]}, "guests_per_nm2": 0.78, "segregation_energy_eV": {"r²SCAN": -0.25, "PBEsol": -0.22, "RPBE": -0.22}, "resistance": {"r²SCAN": {"specific_resistance_fOhm_m2": 1.5, "conductance_per_fOhm_m2": 0.3749, "perfect_crystal's_ballistic_conductance_per_fOhm_m2": {"lower grain": 0.867, "upper grain": 0.846}, "percent_of_channels_reflected": {"lower grain": 56.7, "upper grain": 55.7}, "percent_that_must_reflect_for_want_of_a_channel_at_the_same_wavevector_of_this_cell": {"lower grain": 6.0, "upper grain": 3.0}, "change_in_the_resistance_on_every_other_k_point_percent": 1.9}, "PBEsol": {"specific_resistance_fOhm_m2": 1.4, "conductance_per_fOhm_m2": 0.4058, "perfect_crystal's_ballistic_conductance_per_fOhm_m2": {"lower grain": 0.948, "upper grain": 0.93}, "percent_of_channels_reflected": {"lower grain": 57.2, "upper grain": 56.3}, "percent_that_must_reflect_for_want_of_a_channel_at_the_same_wavevector_of_this_cell": {"lower grain": 6.0, "upper grain": 4.0}, "change_in_the_resistance_on_every_other_k_point_percent": -0.1}, "LAK": {"specific_resistance_fOhm_m2": 1.71, "conductance_per_fOhm_m2": 0.3282, "perfect_crystal's_ballistic_conductance_per_fOhm_m2": {"lower grain": 0.764, "upper grain": 0.735}, "percent_of_channels_reflected": {"lower grain": 57.0, "upper grain": 55.4}, "percent_that_must_reflect_for_want_of_a_channel_at_the_same_wavevector_of_this_cell": {"lower grain": 7.0, "upper grain": 3.0}, "change_in_the_resistance_on_every_other_k_point_percent": 1.9}, "PBEsol+SOC": {"no_result": "It ran out of memory."}}, "its_range_across_methods_as_percent_of_their_mean": 20.4, "resistivity_that_one_such_boundary_across_a_line_every_10_nm_would_add_uOhm_cm": {"r²SCAN": 15.0, "PBEsol": 14.0, "LAK": 17.1}, "the_clean_boundary": {"r²SCAN_energy_J_m2": 2.85, "specific_resistance_fOhm_m2": {"r²SCAN": 1.45, "PBEsol": 1.36, "LAK": 1.66}}, "added_resistance": {"fOhm_m2": {"r²SCAN": 0.048, "PBEsol": 0.034, "LAK": 0.056}, "as_percent_of_the_clean": {"r²SCAN": 3.3, "PBEsol": 2.5, "LAK": 3.4}, "agreement": "Every method has the resistance rise.", "fOhm_m2_on_every_other_k_point": {"r²SCAN": 0.059, "PBEsol": 0.049, "LAK": 0.065}}, "the_boundary": {"about": "In r²SCAN, against the perfect crystal with as many atoms. An atom is disturbed if its dozen or so nearest neighbours lie, as a root mean square, over 0.27 Å from their places on either side. Those counts, the distances and the holes are of the host's atoms alone. A guest's neighbours reach to 1.25 times its shortest bond to another element, allowing for the atoms' sizes.", "guests": [{"height_over_the_boundary's_plane_A": -2.1, "neighbours_A": [["W", 1.94], ["W", 1.95], ["W", 2.15], ["W", 2.18], ["W", 2.21], ["W", 2.23]], "Voronoi_volume_A3": 9.4, "Bader_charge_e": -1.74}], "the_guest_in_the_bulk": {"sort": "an added atom", "neighbours_A": [["W", 1.93], ["W", 1.93], ["W", 2.2], ["W", 2.2], ["W", 2.2], ["W", 2.2]], "Voronoi_volume_A3": 9.3, "Bader_charge_e": -1.73}, "farthest_that_a_host_atom_moved_A": 0.39, "with_the_guests": {"repeat's_area_A2": 127.8, "excess_volume_A3_per_A2": 0.33, "disturbed_atoms_per_nm2": 39.9, "thickness_of_their_layer_A": 7.1, "change_in_pairs_within_3.83_A_per_nm2": {"W–W": -10.2}, "shortest_distances_A": {"W–W": {"here": 2.5, "in_the_bulk": 2.74}}, "roomiest_hole's_distance_to_its_atoms_A": {"here": 2.09, "in_the_bulk": 1.77}}, "clean": {"repeat's_area_A2": 127.8, "excess_volume_A3_per_A2": 0.29, "disturbed_atoms_per_nm2": 37.6, "thickness_of_their_layer_A": 6.4, "change_in_pairs_within_3.83_A_per_nm2": {"W–W": -9.4}, "shortest_distances_A": {"W–W": {"here": 2.55, "in_the_bulk": 2.74}}, "roomiest_hole's_distance_to_its_atoms_A": {"here": 2.11, "in_the_bulk": 1.77}}}, "structure": {"repeat_in_the_plane_A": [[10.5103, 0.0, 0.0], [0.4777, 12.1613, 0.0]], "lower_crystal": {"fills_the_heights_below_A": -0.373, "vectors_A": [[-1.911, -4.0538, 0.0], [5.2552, 0.0, 0.0], [-2.8664, -1.126, 0.7469]], "atoms_A": [["W", 2.15, 10.134, 0.0]]}, "atoms_between_A": [["W", 7.408, 10.135, -0.011], ["W", 2.149, 10.141, -0.005], ["W", 5.494, 6.081, 0.0], ["W", 0.239, 6.081, 0.0], ["W", 8.839, 2.021, 0.005], ["W", 3.58, 2.027, 0.011], ["W", 9.794, 9.007, 0.739], ["W", 4.544, 9.008, 0.74], ["W", 7.881, 4.952, 0.747], ["W", 5.966, 0.902, 0.758], ["W", 2.629, 4.954, 0.759], ["W", 0.713, 0.903, 0.764], ["W", 1.679, 7.884, 1.478], ["W", 8.83, 11.939, 1.486], ["W", 6.936, 7.881, 1.492], ["W", 3.572, 11.942, 1.494], ["W", 10.276, 3.825, 1.496], ["W", 5.009, 3.828, 1.499], ["W", 5.956, 10.829, 2.222], ["W", 0.702, 10.823, 2.225], ["W", 9.32, 6.748, 2.237], ["W", 7.395, 2.7, 2.241], ["W", 4.075, 6.752, 2.246], ["W", 2.138, 2.71, 2.258], ["W", 3.095, 9.7, 2.956], ["W", 8.357, 9.696, 2.962], ["W", 1.202, 5.623, 2.994], ["W", 6.452, 5.609, 2.996], ["W", 4.501, 1.588, 2.998], ["W", 9.777, 1.577, 2.997], ["W", 10.755, 8.549, 3.701], ["W", 5.507, 8.581, 3.704], ["W", 8.866, 4.468, 3.72], ["W", 6.907, 0.484, 3.739], ["W", 1.649, 0.478, 3.77], ["W", 3.577, 4.498, 3.778], ["W", 2.642, 7.415, 4.44], ["W", 7.88, 7.395, 4.488], ["W", 5.928, 3.351, 4.489], ["W", 9.765, 11.517, 4.492], ["W", 4.492, 11.548, 4.5], ["W", 0.711, 3.375, 4.521], ["W", 6.933, 10.493, 5.138], ["W", 1.66, 10.412, 5.154], ["W", 10.296, 6.271, 5.227], ["W", 8.306, 2.196, 5.26], ["W", 5.078, 6.309, 5.272], ["W", 3.048, 2.267, 5.287], ["W", 4.058, 9.25, 5.814], ["W", 9.356, 9.22, 5.834], ["W", 7.542, 4.851, 5.953], ["W", 2.183, 5.208, 6.008], ["W", 5.388, 1.197, 6.021], ["W", 0.124, 1.193, 6.032], ["C", 6.961, 6.648, 6.381], ["W", 1.244, 8.12, 6.637], ["W", 6.427, 8.495, 6.687], ["W", 4.533, 4.037, 6.831], ["W", 9.86, 3.991, 6.863], ["W", 10.625, 11.155, 7.367], ["W", 5.306, 11.217, 7.406], ["W", 8.85, 6.971, 7.415], ["W", 3.612, 7.033, 7.452], ["W", 1.665, 2.967, 7.564], ["W", 7.692, 0.54, 7.566], ["W", 2.343, 0.504, 7.592], ["W", 6.801, 2.932, 7.609], ["W", 2.703, 10.1, 7.803], ["W", 8.03, 10.167, 7.824], ["W", 6.041, 5.992, 8.216], ["W", 0.784, 5.965, 8.228], ["W", 10.477, 8.839, 8.75], ["W", 5.148, 8.908, 8.797], ["W", 9.976, 1.456, 8.933], ["W", 4.669, 1.458, 8.94], ["W", 3.127, 4.556, 8.972], ["W", 8.399, 4.457, 8.983], ["W", 6.577, 11.274, 9.687], ["W", 1.32, 11.249, 9.688], ["W", 7.817, 8.763, 9.936], ["W", 2.553, 8.759, 9.96], ["W", 0.331, 4.179, 10.161], ["W", 5.58, 4.194, 10.164], ["W", 9.367, 6.621, 10.193], ["W", 4.129, 6.629, 10.229], ["W", 1.812, 1.898, 10.298], ["W", 7.059, 1.899, 10.305], ["W", 3.73, 11.714, 10.591], ["W", 8.983, 11.731, 10.603], ["W", 10.291, 9.419, 11.231], ["W", 5.044, 9.425, 11.272], ["W", 6.472, 7.051, 11.33], ["W", 1.208, 7.041, 11.332], ["W", 7.928, 4.761, 11.566], ["W", 2.676, 4.758, 11.579], ["W", 9.385, 2.446, 11.611], ["W", 4.131, 2.442, 11.62], ["W", 0.31, 0.154, 11.996], ["W", 5.564, 0.153, 12.004], ["W", 7.472, 9.961, 12.338], ["W", 2.209, 9.96, 12.345], ["W", 8.858, 7.605, 12.636], ["W", 3.601, 7.608, 12.652], ["W", 10.325, 5.268, 12.782], ["W", 5.075, 5.27, 12.788], ["W", 1.255, 2.951, 12.95], ["W", 6.511, 2.954, 12.952], ["W", 2.701, 0.65, 13.175], ["W", 7.956, 0.65, 13.179], ["W", 9.848, 10.492, 13.563], ["W", 4.594, 10.497, 13.576], ["W", 0.759, 8.134, 13.843], ["W", 6.019, 8.135, 13.852], ["W", 7.449, 5.81, 14.052], ["W", 2.194, 5.808, 14.054], ["W", 8.895, 3.48, 14.215], ["W", 3.642, 3.478, 14.219], ["W", 10.331, 1.173, 14.45], ["W", 5.078, 1.173, 14.455], ["W", 1.731, 11.0, 14.774], ["W", 6.987, 11.0, 14.779], ["W", 8.407, 8.674, 15.084], ["W", 3.149, 8.674, 15.09], ["W", 9.842, 6.345, 15.301], ["W", 4.588, 6.346, 15.306]], "upper_crystal": {"fills_the_heights_above_A": 15.391, "vectors_A": [[-5.2552, 0.0, 0.0], [-0.4777, -12.1613, 0.0], [1.4332, -2.3272, 0.249]], "atoms_A": [["W", 11.278, 4.017, 15.516]]}}, "run_times": ["relaxations of the guest in the boundary's holes, on the learned potential PET-MAD (244 atoms): 573 s on 32 vCPUs (AMD EPYC).", "r²SCAN relaxation of the boundary with its guest, in our DFT code (244 atoms): 338 s on 32 vCPUs (AMD EPYC).", "r²SCAN single points of the grains' perfect crystals, in our DFT code, 2 runs (1 atoms): 8 to 42 s each on 16 vCPUs (AMD EPYC).", "r²SCAN relaxation of the clean boundary, in our DFT code (242 atoms): 199 s on 32 vCPUs (AMD EPYC 9755).", "relaxations of the guest in the perfect crystal's holes, on the learned potential PET-MAD (145 atoms): 57 s on 32 vCPUs (AMD EPYC).", "r²SCAN relaxation of the guest in the perfect crystal, in our DFT code, 2 runs (144 to 145 atoms): 381 to 758 s each on 16 vCPUs (AMD EPYC, Intel Xeon).", "r²SCAN single point of the perfect supercell, in our DFT code (144 atoms): 247 s on 16 vCPUs (Intel Xeon).", "r²SCAN single point of the guest in the perfect crystal, in our DFT code (145 atoms): 94 s on one H100.", "r²SCAN single point of the perfect supercell, in our DFT code (144 atoms): 69 s on one H100.", "PBEsol relaxation of the bulk, in our DFT code (1 atoms): 9 s on one H200.", "PBEsol single point of the guest in the perfect crystal, in our DFT code (145 atoms): 56 s on one H100.", "PBEsol single point of the perfect supercell, in our DFT code (144 atoms): 40 s on one H100.", "RPBE relaxation of the bulk, in our DFT code (1 atoms): 7 s on one H200.", "RPBE single point of the guest in the perfect crystal, in our DFT code (145 atoms): 57 s on one H100.", "RPBE single point of the perfect supercell, in our DFT code (144 atoms): 38 s on one H100.", "r²SCAN single point of the bicrystal with its guests, in our DFT code (244 atoms): 112 s on one H100.", "PBEsol single point of the bicrystal with its guests, in our DFT code (244 atoms): 86 s on one H100.", "PBEsol single points of the grains' perfect crystals, in our DFT code (1 atoms): 43 s on 16 vCPUs (Intel Xeon).", "RPBE single point of the bicrystal with its guests, in our DFT code (244 atoms): 59 s on one H100.", "RPBE single points of the grains' perfect crystals, in our DFT code (1 atoms): 60 s on 16 vCPUs (AMD EPYC).", "r²SCAN single point of the bicrystal, in our DFT code (242 atoms): 110 s on one H100.", "PBEsol single point of the bicrystal, in our DFT code (242 atoms): 1,644 s on 32 vCPUs (AMD EPYC).", "RPBE single point of the bicrystal, in our DFT code (242 atoms): 2,799 s on 32 vCPUs (Intel Xeon).", "r²SCAN transmission in our DFT code (365 atoms): 9,250 s on 32 vCPUs (AMD EPYC).", "PBEsol transmission in our DFT code (365 atoms): 14,769 s on 32 vCPUs (Intel Xeon).", "LAK transmission in our DFT code, 2 runs (364 to 365 atoms): 682 to 684 s each on one H100.", "PBEsol+SOC transmission in our DFT code, in which at least one calculation stopped for want of memory, 6 runs: 4 to 1,094 s each on 32 vCPUs (AMD EPYC, Intel Xeon).", "transmission in our DFT code, with no result as it ran out of memory, 5 runs: 223 to 417 s each on one H100.", "r²SCAN transmission in our DFT code (364 atoms): 568 s on one H100.", "PBEsol transmission in our DFT code (364 atoms): 334 s on one H100.", "r²SCAN relaxation of the boundary with its guests taken out again, in our DFT code (242 atoms): 207 s on 32 vCPUs (AMD EPYC)."]}